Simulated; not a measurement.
{"formula": "CaVO3", "space_group": "C2/c", "property": "magnetic ground state among collinear orders", "method": {"name": "r²SCAN+U (U = 1 eV on V)", "program": "dft", "known_error": "On oxides and halides with a U in our tests, it told rightly whether a magnet has a net moment or is an antiferromagnet in 158 of 184, missed measured ordered moments by 0.3 μB on average, and gave an order to 10 of 11 that really have none. Its competing phases and elements may have used any of our builds. Put on one zero, their energies agreed within 0.13 meV per atom in nine of ten, but about one magnetic run in fifty ended in another state."}, "notes": ["The moments are spins alone, and a site's is that within a sphere whose radius is about 0.4 of its atom's shortest bond.", "A label such as O2 counts that element's sites, in the structure's order.", "A U can give moments to a compound with one d electron that really has none, as it does the metal SrVO₃, and VO₂, whose ions really pair.", "With a U, an order of the d orbitals can distort a crystal far more than it really does."], "caution": "Some of these results are doubtful; see the notes after them.", "structure": {"cell": {"a": 9.351, "b": 5.31, "c": 5.215, "beta": 123.67}, "sites": [["Ca", "4e", 0, 0.2411, 0.25], ["V", "4c", 0.25, 0.25, 0], ["O", "4e", 0, 0.791, 0.25], ["O", "8f", 0.2335, 0.4425, 0.6896]], "relaxed_in": "r²SCAN+U (U = 1 eV on V)", "starting_structure": "a calculated one from the Open Quantum Materials Database"}, "values": {"magnetic_order": "antiferromagnetic", "kind_of_order_is_decided_in_this_method": true, "net_moment_μB_per_formula_unit": 0.0, "site_moments_μB": {"V": [0.75, -0.75], "O2": [0.04, -0.04]}, "list_of_orders_from_another_structure_or_filling": [{"order": "an order that has the ground state's share of opposed spins among its nearest pairs (spins opposed in none of the V–V pairs at 3.73 Å, all at 3.87 Å and all at 5.35 Å)", "energy_meV_per_magnetic_atom": -9.4}, {"order": "parallel spins", "energy_meV_per_magnetic_atom": 0}, {"order": "spins opposed in all of the V–V pairs at 3.73 Å, none at 3.87 Å and all at 5.35 Å", "energy_meV_per_magnetic_atom": 2.3}, {"order": "spins opposed in half of the V–V pairs at 3.73 Å, none at 3.87 Å and half at 5.35 Å", "energy_meV_per_magnetic_atom": 6.9}, {"order": "spins opposed in all of the V–V pairs at 3.73 Å, all at 3.87 Å and none at 5.35 Å", "energy_meV_per_magnetic_atom": 37}]}, "ground_state": {"method": "r²SCAN+U", "program": "dft", "energy_above_hull_meV_per_atom": 11}, "notes_on_the_results": {"notes": ["By their coarse meshes of k-points, the list's energies can be several meV off.", "The runs in the list of orders may have had another structure, spin state or filling of the orbitals than the ground state, so their energies needn't measure the coupling of its spins.", "The starting structure has space group R-3c with 10 atoms in the primitive cell.", "The crystal lies 11 meV per atom above another structure of this formula, one from the Materials Project in space group P2_1/c.", "Spins are parallel out to 3.72 Å, and opposed in all of the V–V pairs at 3.89 Å and in none at 5.22 Å. The spins form alternating (100) layers, 3.9 Å apart. The pairs that O bridges at over 140° are V–O–V at 3.72 Å (156°), all parallel; and V–O–V at 3.89 Å (167°), all opposed.", "This is the lowest state found from nine collinear starts and from another calculation's result. The list's distances and energies, per V, are from rougher runs with fewer k-points, on the structure to which parallel spins first relaxed. With the two compared states relaxed and with the full k-points, this state lies 12.4 meV per V below parallel spins. The two may differ in their structure, moments or orbitals as well as their order, so that needn't be a coupling of the spins, and the lead may be smaller. The list leaves out further states.", "Parallel spins end 7.1 meV per V lower from a later start than from an earlier one, which may come from another structure, other moments or another filling of the orbitals.", "The electrons with a U may settle in several states, and this is the lowest that a search found in this cell. The orbitals with a U have less symmetry than the starting structure, and the atoms were free to follow.", "The search for the ground state also went on from the structure and moments of another calculation of this crystal, which had ended lower than its usual starts, and whose times aren't counted here. That calculation began from its own structure, in space group C2/c, which may have been a measured one."]}}